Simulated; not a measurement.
{"formula": "AlSe", "space_group": "C2/m", "property": "relaxed structure and formation energy", "method": {"name": "r²SCAN+rVV10", "program": "dft", "known_error": "On layered crystals in our tests, it missed measured formation enthalpies by 0.08 eV per atom and volumes by 1.9% on average. Its competing phases and elements may have used any of our builds. Put on one zero, their energies agreed within 0.13 meV per atom in nine of ten, but about one magnetic run in fifty ended in another state."}, "notes": ["The hull is built from a list of measured and predicted phases of these elements, in the same method. Most of those were relaxed by a learned potential and then loosely by DFT, which in a few left the potential's cell as it was.", "A label such as Al1 counts that element's sites, in the structure's order.", "The formation energy is relative to fcc Al and trigonal Se.", "The gap in r²SCAN+rVV10 is typically 20 to 30% too narrow, by our tests."], "values": {"formation_energy_eV_per_atom": -0.797, "energy_above_hull_meV_per_atom": 33, "cohesive_energy_eV_per_atom": 4.02, "band_gap_eV": 1.89, "gap_is_direct": false, "least_direct_gap_eV": 2.06, "density_g_per_cm3": 3.49, "volume_Å3_per_atom": 25.22, "magnetic_order": "none", "dimensions_of_bonding": 2, "is_polar": false, "nearest_neighbours_Å": {"Al–Se": 2.44}, "neighbours": {"Al1": "3 Se at 2.47 Å and 1 Al at 2.56 Å [AlSe₃, with angles of 99 and 111°]", "Al2": "3 Se (2 at 2.44 and 1 at 2.45 Å) and 1 Al at 2.53 Å [AlSe₃, with angles of 101 and 108°]", "Al3": "3 Se (1 at 2.44 and 2 at 2.46 Å) and 1 Al at 2.53 Å [AlSe₃, with angles of 100 and 105°]", "Se1": "3 Al (2 at 2.46 and 1 at 2.47 Å)", "Se2": "3 Al at 2.44 Å", "Se3": "3 Al (1 at 2.45 and 2 at 2.47 Å)"}, "lowest_mixture_of_other_formulas": [{"formula": "Al2Se3", "space_group": "Pnma", "share_of_atoms": 0.833, "formation_energy_eV_per_atom": -0.996, "structure_is_by_analogy": true}, {"formula": "Al", "share_of_atoms": 0.167}], "energy_above_that_mixture_meV_per_atom": 33}, "structure": {"cell": {"a": 16.865, "b": 3.759, "c": 9.94, "beta": 106.15}, "sites": [["Al", "4i", 0.0703, 0, 0.0925], ["Al", "4i", 0.2467, 0, 0.6993], ["Al", "4i", 0.3567, 0, 0.5701], ["Se", "4i", 0.0515, 0, 0.3307], ["Se", "4i", 0.3485, 0, 0.3206], ["Se", "4i", 0.3411, 0, 0.9363]], "relaxed_in": "r²SCAN+rVV10", "before_relaxation": {"source": "a calculated one from the Alexandria database", "space_group": "C2/m", "cell": {"a": 18.527, "b": 3.794, "c": 10.668, "beta": 112.64}, "sites": [["Al", "4i", 0.0689, 0, 0.0947], ["Al", "4i", 0.2531, 0, 0.6909], ["Al", "4i", 0.35, 0, 0.5745], ["Se", "4i", 0.06, 0, 0.3219], ["Se", "4i", 0.3368, 0, 0.3351], ["Se", "4i", 0.3496, 0, 0.9273]]}}, "notes_on_the_results": {"notes": ["DFT reaches this structure both by itself and after a learned potential has taken the relaxation's first steps. No distortion of lower symmetry was looked for, except any that an order of spins or orbitals brings, so the crystal may be unstable against one.", "Through its 3 Se, each Al shares corners with 6 Al (Al–Se–Al 86 to 101°).", "The strongest bonds, judged by their lengths, form layers, and the shortest contact between those is Se–Se at 3.79 Å.", "Another structure of this formula, one built by analogy with a form of GaSe, in space group R3m, lies 21 meV per atom below the crystal. That structure has a formation energy of −0.818 eV per atom and 25.0 Å³ per atom, and is listed with 4 atoms in its primitive cell. On its own mesh of k-points, that structure's gap is 1.5 eV in r²SCAN+rVV10.", "The Al₂Se₃ in the mixture lies 5 meV per atom below a measured form, which is in space group Cc (COD 2310488).", "No moments survive from a start with parallel spins.", "The band gap is indirect, from the zone-boundary point k = (1, 0, −0.5) to a point near k = (0.07, 0.4, −0.48). The least direct gap lies at the zone-boundary point k = (1, 0, −0.5). Here k is in the reciprocal axes of the conventional cell."]}, "run_times": {"relaxation_and_ground_state": ["The learned potential PET-MAD, first guess at the structure, which DFT may not use (12 atoms): 15 s on 4 vCPUs (AMD EPYC).", "r²SCAN+rVV10 single point, 2 runs (12 atoms, 36 k-points, spin-polarised): 12 to 13 s each on 4 vCPUs (AMD EPYC).", "r²SCAN+rVV10 relaxation, 4 runs (12 atoms): from 6 s (24 k-points, 6 steps) to 10 s (144 k-points, 3 steps) on 16 vCPUs (AMD EPYC), summing to 33 s.", "r²SCAN+rVV10 single point with band energies, 3 runs (12 atoms, 36 k-points): from 6 s (bands at 41 k-points) to 8 s (bands at 42 k-points) on 16 vCPUs (AMD EPYC), summing to 21 s.", "Together these used 17 vCPU-minutes."]}}